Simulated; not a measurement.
{"formula": "SrMgNi8Sn4", "space_group": "I422", "property": "orbital make-up of the electronic states", "method": {"name": "r²SCAN, with Löwdin's projections of the states", "program": "our DFT code", "known_error": "In our tests on 61 crystals, our DFT code and VASP agreed within 0.05 eV on a centre and 1 point on a share nine times in ten, but another choice of orbitals often changes a share by 10 to 60% of itself, and typically moves a centre by 0.1 eV, or by 0.3 for an early metal's d and 0.7 for a metal's p."}, "notes": ["Our DFT code projects the states on free atoms' orbitals, made orthogonal by Löwdin's method, and our own script averages over energy, so counts and shares are approximate.", "A shell's centre is the mean energy of the middle 80% of its filled states, over all its element's atoms, and its marks are the means around their 10% and 90% points. Its count includes its share of the bonds, so a formally empty shell has one too.", "Energies are from the Fermi level, and states are counted down to −12 eV, or −17 for Sn 5s and Sn 5p. A shell may have gaps between its marks, so its centre is a mean and needn't be a level. Weight in a distant band can pull a mark far out, and the centre too.", "Densities of states are of both spins, and are converged to about 5%, except beside narrow peaks and in dips. Those at the Fermi level are averaged over about 0.1 eV, so beside a steep edge they take in its tail.", "The rest of the states lies in shells that aren't named, such as most elements' outer s, or in no orbital, as between the atoms. Most metals' empty p shells aren't projected on, so their neighbours' counts and shares take in part of that weight.", "The empty d shell of Sr is projected on for the shares, and not for the counts.", "The d shell of Sr is wide enough to take in part of the neighbours' states, so its weight at the Fermi level can be too high.", "These states are calculated without spin–orbit coupling, which would split Sn 5p."], "structure": {"cell": {"a": 7.609, "c": 7.819}, "sites": [["Sr", "2a", 0, 0, 0], ["Mg", "2b", 0, 0, 0.5], ["Ni", "16k", 0.1357, 0.3503, 0.5841], ["Sn", "8j", 0.3444, 0.8444, 0.25]], "relaxed_in": "r²SCAN", "starting_structure": "a calculated one, made by putting other elements into a structure from the Materials Project or the Crystallography Open Database and relaxing it with the learned potential PET-OMat"}, "values": {"filled_shells": {"Ni 3d": {"electrons_per_atom": 9.0, "centre_eV": -1.71, "lower_mark_eV": -3.1, "upper_mark_eV": -0.6}, "Sn 5s": {"electrons_per_atom": 1.5, "centre_eV": -8.21, "lower_mark_eV": -10.0, "upper_mark_eV": -4.1}, "Sn 5p": {"electrons_per_atom": 3.2, "centre_eV": -3.6, "lower_mark_eV": -6.0, "upper_mark_eV": -1.0}}, "states_at_the_fermi_level_per_eV_per_atom": 0.52, "mean_states_per_eV_per_atom_in_ranges_from_the_fermi_level": {"−1.5 to 0 eV": 1.64, "−0.3 to 0 eV": 0.62, "0 to 0.3 eV": 0.45, "0 to 1.5 eV": 0.39}, "shares_at_the_fermi_level_percent": {"Ni 3d": 61, "Sn 5p": 20, "Sr 4d": 4, "Sn 5s": 3, "the rest": 11}, "states_at_the_fermi_level_per_eV_per_atom_of_its_element": {"Sr 4d": 0.3, "Ni 3d": 0.56, "Sn 5s": 0.05, "Sn 5p": 0.37}}, "ground_state": {"method": "r²SCAN", "program": "our DFT code", "energy_above_hull_meV_per_atom": 43, "magnetic_order": "none"}, "notes_on_the_results": {"notes": ["Within 1.5 eV of the Fermi level the density of states, per eV and atom and averaged over about 0.1 eV, is highest (2.74) at −1.00 eV. It stays above half of that from −1.48 to −0.48 eV. Within 1.5 eV of the Fermi level it is lowest (0.26) at +1.40 eV."]}, "run_times": {"this_property": ["Our DFT code, r²SCAN single point with density of states, 2 runs (14 atoms, 7×7×7 k-mesh, 12×12×12 k-mesh for the density of states): 99 s each on 16 vCPUs (Intel Xeon).", "Of these, the runs added for the analysis of the shells (methods run: r²SCAN) used 26 vCPU-minutes.", "Of these, the runs added for the analysis of the Fermi level (methods run: r²SCAN) used 26 vCPU-minutes.", "A calculation may also rest on runs that weren't added for it."]}}